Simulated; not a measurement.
{"title": "PH₂C(CH₃)₃(g) → PHC(CH₃)₃* + H*, at two bonded surface atoms (bare Ga and bare Sb) on GaSb(110)", "sort": "dissociative adsorption", "process": "epitaxy on GaSb from the vapour, or its doping, pretreatment or contamination", "equation": "PH₂C(CH₃)₃(g) → PHC(CH₃)₃* + H*", "surface": "GaSb(110): unreconstructed, and the face of cleavage rather than the usual one of growth. It is clean. The site is two bonded surface atoms (Ga and Sb), which are bare. In the equation, * marks a group on the surface.", "molecules": ["tert-butylphosphine"], "series": [{"series": "dissociative adsorption, as the reaction changes (crystal: GaSb; face: (110); cover of the other sites: none; at two bonded surface atoms (bare Ga and bare Sb))", "what_changes": "the reaction", "here": "PH₂C(CH₃)₃(g) → PHC(CH₃)₃* + H*"}, {"series": "dissociative adsorption, as the crystal changes (reaction: PH₂C(CH₃)₃(g) → PHC(CH₃)₃* + H*; face: (110); cover of the other sites: none; site: two bonded surface atoms)", "what_changes": "the crystal", "here": "GaSb, at two bonded surface atoms (bare Ga and bare Sb)"}], "method": {"slab": "The slab has 5 atomic layers, and was built at the bulk's r²SCAN+rVV10 lattice constants. Its lowest layer is held, as is the underside's ending of H. The top's reconstruction and cover were chosen, and weren't tested against others. For this record DFT relaxed all but the 24 held atoms of the slab's 72 (Ga₃₀Sb₃₀H₁₂), in a periodic cell of 12.95 by 12.21 Å at 90° (1.58 nm²) that is 27.5 Å high.", "dft": "Plane-wave PAW DFT in our DFT code, with a cutoff of 510 eV (around which the plane waves fade out), a 2×2 mesh of k-points shifted from Γ by 0.5 and 0.5 of a step, Gaussian smearing of 0.02 eV and a dipole correction. Each gas is one molecule in a box, at the same cutoff. Structures were converged on r²SCAN+rVV10's own forces, to 0.03 eV/Å unless a doubt says otherwise, by our optimiser, in which a learned potential only chooses the next point. Each energy is then a single point with a search for lower electronic states, magnetic ones included. The values in HSE06-D3(BJ), rev-vdW-DF2, RPBE and ωB97M-V are such single points on r²SCAN+rVV10's structures, and not those methods' own minima or saddles. RPBE has no dispersion term, so can put a state that dispersion binds, as it does a large adsorbed molecule, far too high.", "search": "Paths were searched with the potential PET-MAD (PET-MAD-S 1.6, learned from r²SCAN without spin), with D3(BJ) added. From 2 choices of reacting atoms it relaxed 112 poses with the bonds half made, tried to climb from 16 of them to saddles, and drove the bonds from 10 other starts, and found 12 paths, repeats included. The choices were of these sorts: PHC(CH₃)₃ goes to the Ga atom and H to the Sb atom; PHC(CH₃)₃ goes to the Sb atom and H to the Ga atom. 3 of the lowest paths were then tried in DFT. The record gives one that runs downhill from the gas if there is one, and otherwise the lowest, preferring those without side reactions. Each saddle has a negative curvature in DFT, and was followed down on both sides. A lower path, or another reaction altogether, may exist. Any barrier between the gas and the path's start wasn't searched for in DFT.", "zero_point_terms": "They are harmonic, from the vibrations of 10 atoms at and around the reacting bonds, with all the others held. Each is for r²SCAN+rVV10's own states, and needn't suit a method whose value is between others. None is given for a value whose free molecule isn't wholly among those atoms.", "warnings": "The optimiser's points go through the program's interface for dynamics, which can warn of a trajectory's energy whenever the search jumps to an unrelated structure. A real change of electronic state at a given structure shows against its single point, and is then listed as a doubt."}, "known_errors": ["This sort of step missed our check against measurements. Against 3 measured activation energies of hydrides' and HCl's sticking on Si(001) and Ge(001), with zero-point terms added and the lowest of our mechanisms for each, r²SCAN+rVV10 was off by 0.33 eV on average (98% of their mean size), and too low in each. On the same structures the error was 0.26 eV (77%) in HSE06-D3(BJ), 0.21 eV (62%) in rev-vdW-DF2, 0.19 eV (57%) in RPBE. An apparent activation energy of sticking is only a rough measure of the saddle's energy from the gas.", "In 94 random steps of this kind, a second search with two to four times the tries found a path more than 0.1 eV lower, or one with no barrier, in 6, where barriers averaged 1.0 eV. Six slower ones hadn't ended, and neither search can find a mechanism that wasn't among its routes.", "On our structures, mostly of non-metals, VASP's single points repeated 133 of r²SCAN+rVV10's barriers to 0.008 eV on average (1% of their mean size), and 159 reaction energies to 0.012 eV (1%). A finer k-mesh moved such values by under 0.01 eV on average (under 1%), and by 0.17 eV at most.", "Energies are electronic ones, extrapolated to no smearing, with no zero-point, thermal or entropy terms and no spin–orbit coupling. They hold for this slab and coverage, and the slab's size wasn't varied for this case."], "reacting_bonds": {"site_and_mechanism": "PHC(CH₃)₃ goes to the Ga atom and H to the Sb atom", "bonds_to_form": ["P73–Ga8", "H87–Sb4"], "bonds_to_break": ["P73–H87"]}, "outcome": "One saddle was found on the path.", "values": [{"quantity": "barrier", "definition": "The energy of the saddle less that of the adsorbed complex. The path itself starts 0.17 eV above the latter, and no barrier between those two was calculated.", "eV": {"r²SCAN+rVV10": 1.57, "HSE06-D3(BJ)": 1.64, "rev-vdW-DF2": 1.51, "RPBE": 1.5, "ωB97M-V": 1.84}, "agreement": "The slab's 4 methods with dispersion span 0.33 eV, or 21% of r²SCAN+rVV10's value.", "zero_point_term_to_add_eV": {"r²SCAN+rVV10": -0.13}}, {"quantity": "saddle's energy from the gas", "definition": "The energy of the saddle less that of the reactants apart. It's negative where the saddle lies below the gas's level.", "eV": {"r²SCAN+rVV10": 0.38, "HSE06-D3(BJ)": 0.22, "rev-vdW-DF2": 0.53, "RPBE": 1.28, "ωB97M-V": 0.63}, "agreement": "The slab's 4 methods with dispersion agree on the sign, and span 0.41 eV, or 108% of r²SCAN+rVV10's value. RPBE, without dispersion, has the same sign as r²SCAN+rVV10."}, {"quantity": "reverse barrier", "definition": "The energy of the saddle less that of the path's end.", "eV": {"r²SCAN+rVV10": 0.66, "HSE06-D3(BJ)": 0.72, "rev-vdW-DF2": 0.66, "RPBE": 0.67, "ωB97M-V": 0.96}, "agreement": "The slab's 4 methods with dispersion span 0.30 eV, or 45% of r²SCAN+rVV10's value.", "zero_point_term_to_add_eV": {"r²SCAN+rVV10": -0.05}}, {"quantity": "adsorption energy", "definition": "The energy of the adsorbed complex less that of the reactants apart. It's negative where the gas binds, before it reacts. Only places near the reacting sites were searched.", "eV": {"r²SCAN+rVV10": -1.19, "HSE06-D3(BJ)": -1.42, "rev-vdW-DF2": -0.97, "RPBE": -0.22, "ωB97M-V": -1.21}, "agreement": "The slab's 4 methods with dispersion agree on the sign, and span 0.45 eV, or 38% of r²SCAN+rVV10's value. RPBE, without dispersion, has the same sign as r²SCAN+rVV10."}, {"quantity": "reaction energy", "definition": "The energy of the path's end less that of the reactants apart. It's negative where the step releases energy. The product is the minimum in which this path ends, and may not be the lowest.", "eV": {"r²SCAN+rVV10": -0.28, "HSE06-D3(BJ)": -0.49, "rev-vdW-DF2": -0.13, "RPBE": 0.61, "ωB97M-V": -0.33}, "agreement": "The slab's 4 methods with dispersion agree on the sign, and span 0.36 eV, or 129% of r²SCAN+rVV10's value. RPBE, without dispersion, has the opposite sign to r²SCAN+rVV10."}, {"quantity": "reaction energy to the lowest product found", "definition": "The same equation's energy, to the lowest product of a separate search over sites and conformers, which a learned potential proposed and DFT relaxed. No path to that product was calculated. This case's series take this value. Its route or site, before it relaxed: PHC(CH₃)₃ goes to the Sb atom and H to the Ga atom. In it Sb4 is bonded to P73, Ga7, Ga16 and Ga8; Ga8 is bonded to H87, Sb5, Sb20 and Sb4; P73 is bonded to H88, C74 and Sb4; H87 is bonded to Ga8.", "eV": {"r²SCAN+rVV10": -0.7, "HSE06-D3(BJ)": -0.91, "rev-vdW-DF2": -0.54, "RPBE": 0.24, "ωB97M-V": -0.77}, "agreement": "The slab's 4 methods with dispersion agree on the sign, and span 0.37 eV, or 53% of r²SCAN+rVV10's value. RPBE, without dispersion, has the opposite sign to r²SCAN+rVV10."}], "rate_constants": {"about": "log₁₀ of rates in s⁻¹ over one saddle at one site, by harmonic transition-state theory. Each takes its method's energies, and r²SCAN+rVV10's quantum vibrations of the atoms that the zero-point terms cover, with those under 50 cm⁻¹ raised to that. The spread is that of the methods with dispersion. It isn't the whole error, since tunnelling, other paths, anharmonic motion and the other atoms' entropy are left out. None is given where a barrier is too low for the theory, or from a molecule that the method binds by under 3kT. They haven't been checked against measurements, and aren't rates of growth or etching.", "tables": [{"of": "From the adsorbed complex over the saddle. The molecule can desorb instead, so this doesn't rank gases by how readily they react.", "rates": [{"celsius": 400, "log10_per_second": {"r²SCAN+rVV10": 2.0, "HSE06-D3(BJ)": 1.5, "rev-vdW-DF2": 2.5, "RPBE": 2.6, "ωB97M-V": 0.0}, "spread_in_decades": 2.5}, {"celsius": 550, "log10_per_second": {"r²SCAN+rVV10": 4.0, "HSE06-D3(BJ)": 3.6, "rev-vdW-DF2": 4.4, "RPBE": null, "ωB97M-V": 2.4}, "spread_in_decades": 2.0}, {"celsius": 700, "log10_per_second": {"r²SCAN+rVV10": 5.5, "HSE06-D3(BJ)": 5.1, "rev-vdW-DF2": 5.8, "RPBE": null, "ωB97M-V": 4.1}, "spread_in_decades": 1.7}]}, {"of": "Backwards from the path's end over the saddle.", "rates": [{"celsius": 400, "log10_per_second": {"r²SCAN+rVV10": 8.0, "HSE06-D3(BJ)": 7.6, "rev-vdW-DF2": 8.0, "RPBE": 7.9, "ωB97M-V": 5.8}, "spread_in_decades": 2.2}, {"celsius": 550, "log10_per_second": {"r²SCAN+rVV10": 8.9, "HSE06-D3(BJ)": 8.5, "rev-vdW-DF2": 8.8, "RPBE": 8.8, "ωB97M-V": 7.0}, "spread_in_decades": 1.9}, {"celsius": 700, "log10_per_second": {"r²SCAN+rVV10": 9.5, "HSE06-D3(BJ)": 9.2, "rev-vdW-DF2": 9.4, "RPBE": 9.4, "ωB97M-V": 7.9}, "spread_in_decades": 1.6}]}]}, "states": {"about": "All of these are r²SCAN+rVV10's, unless a key names another method. An atom's number is its place in the cell, and a bonded neighbour is any atom within about 1.3 times the sum of the covalent radii, which at a saddle can be a mere contact. Energies count from the surface before the step, with any arriving gas far away. An imaginary wavenumber is from DFT's curvature along a direction that the optimiser's model gave, so its size is a lower limit. Stiff vibrations are the harmonic ones above 1300 cm⁻¹, of the atoms around the reacting bonds alone. A slab's gap and edges are those of the whole thin slab at its k-points, surface states and underside included, so they aren't the material's own. Those points omit Γ, so they can overstate even the slab's gap, and serve only to compare states. Where a molecule has no bound empty level, its LUMO is a state of its box. The dipole is the whole cell's, and is positive where its positive end is on top.", "in_order": [{"state": "the surface before the step", "is": "a minimum", "bonded_neighbours_Å": {"Sb4": "Ga7 2.63, Ga8 2.63, Ga16 2.67", "Ga8": "Sb20 2.61, Sb5 2.63, Sb4 2.63"}, "bader_charges_e": {"Sb4": -0.29, "Ga8": 0.33}, "gap_eV": {"r²SCAN+rVV10": 1.35, "HSE06-D3(BJ)": 1.69}, "band_edges_from_the_vacuum_eV": {"r²SCAN+rVV10": {"highest_filled": -5.06, "lowest_empty": -3.72}, "HSE06-D3(BJ)": {"highest_filled": -5.2, "lowest_empty": -3.51}}, "dipole_e_Å": 0.03}, {"state": "the arriving gas", "is": "a molecule of PC₄H₁₁", "lengths_Å": {"P73–H87": 1.42}, "stiff_vibrations_per_cm": [2367, 2375], "bonded_neighbours_Å": {"P73": "H88 1.42, H87 1.42, C74 1.88", "H87": "P73 1.42"}, "bader_charges_e": {"P73": 1.44, "H87": -0.53}, "homo_lumo_gap_eV": {"r²SCAN+rVV10": 5.8, "HSE06-D3(BJ)": 6.06}}, {"state": "the adsorbed complex", "is": "a minimum off the path, the lowest that was found with the gas whole, which may lie at another site", "energy_eV": -1.19, "lengths_Å": {"P73–H87": 1.41, "P73–Ga8": 2.46, "H88–Sb11": 3.0}, "stiff_vibrations_per_cm": [2392, 2439], "bonded_neighbours_Å": {"Ga8": "P73 2.46, Sb20 2.64, Sb5 2.66, Sb4 2.66", "Sb11": "Ga3 2.62, Ga2 2.63, Ga23 2.68", "P73": "H87 1.41, H88 1.41, C74 1.86, Ga8 2.46", "H87": "P73 1.41", "H88": "P73 1.41"}, "bader_charges_e": {"Ga8": 0.4, "Sb11": -0.36, "P73": 1.49, "H87": -0.51, "H88": -0.5, "sum over the atoms from the gas": 0.15}, "gap_eV": {"r²SCAN+rVV10": 1.35, "HSE06-D3(BJ)": 1.71}, "dipole_e_Å": 0.67}, {"state": "the path's start", "is": "a minimum", "energy_eV": -1.03, "lengths_Å": {"P73–Ga8": 2.49, "H87–Sb4": 3.26, "P73–H87": 1.41}}, {"state": "the saddle", "is": "a saddle", "energy_eV": 0.38, "lengths_Å": {"P73–Ga8": 2.37, "H87–Sb4": 1.87, "P73–H87": 1.96}, "angles_deg": {"H87–P73–Ga8": 81, "P73–H87–Sb4": 116}, "imaginary_wavenumber_per_cm": 674, "stiff_vibrations_per_cm": [2380], "bonded_neighbours_Å": {"Sb4": "H87 1.87, Ga7 2.62, Ga16 2.64, Ga8 2.68", "Ga8": "P73 2.37, Sb20 2.62, Sb5 2.65, Sb4 2.68", "P73": "H88 1.42, C74 1.89, Ga8 2.37", "H87": "Sb4 1.87"}, "bader_charges_e": {"Sb4": -0.22, "Ga8": 0.45, "P73": 0.67, "H87": -0.11, "sum over the atoms from the gas": -0.27}, "gap_eV": {"r²SCAN+rVV10": 1.36, "HSE06-D3(BJ)": 1.72}, "dipole_e_Å": 0.3}, {"state": "the path's end", "is": "a minimum", "energy_eV": -0.28, "lengths_Å": {"P73–Ga8": 2.34, "H87–Sb4": 1.7, "P73–H87": 3.74}, "stiff_vibrations_per_cm": [1938, 2354], "bonded_neighbours_Å": {"Sb4": "H87 1.70, Ga7 2.63, Ga16 2.64, Ga8 2.75", "Ga8": "P73 2.34, Sb5 2.65, Sb20 2.70, Sb4 2.75", "P73": "H88 1.42, C74 1.90, Ga8 2.34", "H87": "Sb4 1.70"}, "bader_charges_e": {"Sb4": 0.04, "Ga8": 0.49, "P73": 0.6, "H87": -0.28, "sum over the atoms from the gas": -0.55}, "gap_eV": {"r²SCAN+rVV10": 1.38, "HSE06-D3(BJ)": 1.74}, "dipole_e_Å": 0.12}]}, "structures": {"about": "Positions in Å of the reacting groups and the atoms that hold them, with the vacuum along +z. The slab is periodic in its plane, so two bonded atoms may be printed a cell apart. The minima and saddles are r²SCAN+rVV10's.", "the path's start": "Sb4 2.14 4.22 16.23; Sb5 6.46 4.26 16.28; Ga7 -0.01 5.54 15.53; Ga8 4.30 5.74 15.83; Ga16 2.15 3.00 13.89; Sb20 4.32 7.54 13.91; P73 3.97 6.58 18.16; C74 4.99 7.51 19.42; C75 4.59 8.98 19.36; H76 5.23 9.56 20.04; H77 4.70 9.40 18.36; H78 3.55 9.12 19.68; C79 4.70 6.94 20.80; H80 5.25 7.51 21.55; H81 3.64 7.00 21.05; H82 5.01 5.90 20.88; C83 6.47 7.33 19.06; H84 7.08 7.86 19.80; H85 6.76 6.28 19.07; H86 6.70 7.75 18.08; H87 3.86 5.32 18.78; H88 2.67 7.05 18.41", "the saddle": "Sb4 2.19 4.48 15.88; Sb5 6.44 4.27 16.28; Ga7 -0.13 5.64 15.49; Ga8 4.42 5.97 15.97; Ga16 2.16 2.82 13.82; Sb20 4.34 7.58 13.91; P73 3.65 6.20 18.20; C74 4.63 7.19 19.49; C75 4.33 8.67 19.34; H76 4.91 9.24 20.08; H77 4.60 9.04 18.35; H78 3.27 8.89 19.51; C79 4.19 6.70 20.87; H80 4.73 7.26 21.64; H81 3.12 6.84 21.03; H82 4.41 5.64 21.01; C83 6.11 6.91 19.28; H84 6.69 7.41 20.06; H85 6.34 5.85 19.32; H86 6.45 7.30 18.31; H87 2.63 4.61 17.69; H88 2.50 7.01 18.06", "the path's end": "Sb4 2.20 4.55 15.83; Sb5 6.47 4.22 16.32; Ga7 -0.18 5.63 15.52; Ga8 4.50 6.00 16.23; Ga16 2.15 2.92 13.75; Sb20 4.34 7.49 13.99; P73 3.72 6.49 18.38; C74 4.95 7.50 19.41; C75 4.61 8.98 19.36; H76 5.33 9.55 19.96; H77 4.65 9.36 18.34; H78 3.62 9.17 19.76; C79 4.82 6.99 20.86; H80 5.51 7.55 21.50; H81 3.81 7.14 21.24; H82 5.06 5.93 20.94; C83 6.38 7.25 18.93; H84 7.09 7.77 19.59; H85 6.63 6.18 18.95; H86 6.53 7.62 17.92; H87 1.95 3.45 17.10; H88 2.83 7.53 18.00"}, "run_times": ["relaxations with the learned potential PET-MAD and D3(BJ) (72 atoms): 19 s on 8 vCPUs (AMD EPYC).", "search for the step's paths with the learned potential PET-MAD and D3(BJ) (88 atoms): 1,200 s on 16 vCPUs (Intel Xeon).", "r²SCAN+rVV10 relaxation in our DFT code, with the learned potential PET-MAD choosing the steps, 6 runs (72 to 88 atoms): 86 to 203 s each on 16 vCPUs (AMD EPYC, Intel Xeon).", "r²SCAN+rVV10 single point in our DFT code, with a search for lower electronic states, 9 runs (72 to 88 atoms): 152 to 344 s each on 16 vCPUs (AMD EPYC, AMD EPYC 9755, Intel Xeon, Intel Xeon Platinum 8488C).", "r²SCAN+rVV10 relaxation of a molecule in our DFT code, with the learned potential PET-MAD choosing the steps (16 atoms): 19 s on 8 vCPUs (AMD EPYC).", "r²SCAN+rVV10 single point of a molecule in our DFT code, with a search for lower electronic states (16 atoms): 26 s on 8 vCPUs (AMD EPYC).", "r²SCAN+rVV10 search for saddles and their ends in our DFT code, with the learned potential PET-MAD choosing the steps (88 atoms): 1,780 s on 16 vCPUs (Intel Xeon).", "search for the lowest product with the learned potential PET-MAD and D3(BJ) (88 atoms): 365 s on 16 vCPUs (AMD EPYC).", "rev-vdW-DF2 single point in our DFT code, with a search for lower electronic states, 2 runs (72 to 88 atoms): 122 to 166 s each on 16 vCPUs (Intel Xeon, Intel Xeon 6975P-C).", "RPBE single point in our DFT code, with a search for lower electronic states, 2 runs (72 to 88 atoms): 173 to 251 s each on 16 vCPUs (AMD EPYC 9755).", "HSE06-D3(BJ) single point in our DFT code, with a search for lower electronic states, 2 runs (72 to 88 atoms): 30 to 32 s each on one H100.", "ωB97M-V single point in our DFT code, with a search for lower electronic states, 2 runs (72 to 88 atoms): 83 to 89 s each on one H100.", "rev-vdW-DF2 single point of a molecule in our DFT code, with a search for lower electronic states (16 atoms): 16 s on 8 vCPUs (AMD EPYC).", "RPBE single point of a molecule in our DFT code, with a search for lower electronic states (16 atoms): 11 s on 8 vCPUs (AMD EPYC).", "HSE06-D3(BJ) single point of a molecule in our DFT code, with a search for lower electronic states (16 atoms): 23 s on 8 vCPUs (AMD EPYC).", "ωB97M-V single point of a molecule in our DFT code, with a search for lower electronic states (16 atoms): 53 s on 8 vCPUs (AMD EPYC).", "rev-vdW-DF2 single points on 3 structures in our DFT code, with a search for lower electronic states (88 atoms): 678 s on 16 vCPUs (Intel Xeon).", "RPBE single points on 3 structures in our DFT code, with a search for lower electronic states (88 atoms): 933 s on 16 vCPUs (Intel Xeon).", "HSE06-D3(BJ) single points on 3 structures in our DFT code, with a search for lower electronic states (88 atoms): 85 s on one H100.", "ωB97M-V single points on 3 structures in our DFT code, with a search for lower electronic states (88 atoms): 258 s on one H100.", "r²SCAN+rVV10 force constants by finite differences in our DFT code, 4 runs (72 to 88 atoms): 545 to 1,395 s each on 16 vCPUs (AMD EPYC).", "r²SCAN+rVV10 force constants by finite differences in our DFT code (16 atoms): 73 s on 8 vCPUs (AMD EPYC)."]}